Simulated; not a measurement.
{"formula": "C14H10O5", "space_group": "P-1", "property": "orbital make-up of the electronic states", "method": {"name": "r²SCAN+rVV10, with Löwdin's projections of the states", "program": "our DFT code", "known_error": "In our tests on 61 crystals, our DFT code and VASP agreed within 0.05 eV on a centre and 1 point on a share nine times in ten, but another choice of orbitals often changes a share by 10 to 60% of itself, and typically moves a centre by 0.1 eV, or by 0.3 for an early metal's d and 0.7 for a metal's p."}, "notes": ["Our DFT code projects the states on free atoms' orbitals, made orthogonal by Löwdin's method, and our own script averages over energy, so counts and shares are approximate.", "A shell's centre is the mean energy of the middle 80% of its filled states, over all its element's atoms, and its marks are the means around their 10% and 90% points. Its count includes its share of the bonds, so a formally empty shell has one too.", "Energies are from the valence-band top, and states are counted down to −12 eV. A shell may have gaps between its marks, so its centre is a mean and needn't be a level. Weight in a distant band can pull a mark far out, and the centre too.", "The shares of the highest filled and the lowest empty state are means over any states that are degenerate with them. Those within 0.3 eV can differ, since a flatter band nearby can outweigh that state.", "The rest of the states lies in shells that aren't named, such as most elements' outer s, or in no orbital, as between the atoms.", "The remaining notes are on the crystal's structure and ground state.", "In a crystal of molecules, the gap in r²SCAN+rVV10 was typically 35 to 45% narrower than by G₀W₀ in our tests."], "caution": "Some of these results are doubtful; see the notes after them.", "values": {"filled_shells": {"C 2p": {"electrons_per_atom": 2.6, "centre_eV": -4.83, "lower_mark_eV": -9.5, "upper_mark_eV": -0.9}, "H 1s": {"electrons_per_atom": 0.6, "centre_eV": -6.05, "lower_mark_eV": -10.1, "upper_mark_eV": -3.0}, "O 2p": {"electrons_per_atom": 4.6, "centre_eV": -4.18, "lower_mark_eV": -8.7, "upper_mark_eV": -1.2}}, "shares_within_0.3_eV_of_the_valence_band_top_percent": {"C 2p": 71, "O 2p": 27, "the rest": 1}, "shares_within_0.3_eV_of_the_conduction_band_bottom_percent": {"C 2p": 78, "O 2p": 17, "the rest": 5}, "shares_of_the_highest_filled_state_percent": {"C 2p": 72, "O 2p": 26, "the rest": 1}, "shares_of_the_lowest_empty_state_percent": {"C 2p": 77, "O 2p": 17, "the rest": 6}}, "structure": {"cell": {"a": 5.272, "b": 6.335, "c": 16.524, "alpha": 87.77, "beta": 83.07, "gamma": 79.78}, "sites": [["C", "2i", -0.0032, 0.2456, 0.0629], ["C", "2i", -0.0021, 0.0398, 0.1075], ["C", "2i", -0.0077, 0.6559, 0.1927], ["C", "2i", 0.159, 0.389, 0.2853], ["C", "2i", 0.2285, 0.1865, 0.8004], ["C", "2i", 0.2256, 0.9944, 0.843], ["C", "2i", 0.2178, 0.8786, 0.1005], ["C", "2i", 0.2065, 0.1684, 0.3007], ["C", "2i", 0.2162, 0.6858, 0.1429], ["C", "2i", 0.2733, 0.8765, 0.5607], ["C", "2i", 0.2822, 0.5264, 0.3244], ["C", "2i", 0.3882, 0.0866, 0.3526], ["C", "2i", 0.466, 0.4422, 0.3755], ["C", "2i", 0.4763, 0.7791, 0.6112], ["H", "2i", 0.0251, 0.8172, 0.4926], ["H", "2i", 0.1004, 0.0667, 0.2717], ["H", "2i", 0.205, 0.4097, 0.9904], ["H", "2i", 0.23, 0.6979, 0.3149], ["H", "2i", 0.399, 0.2177, 0.7619], ["H", "2i", 0.395, 0.8687, 0.8379], ["H", "2i", 0.3853, 0.5594, 0.1369], ["H", "2i", 0.3891, 0.903, 0.0607], ["H", "2i", 0.4309, 0.9164, 0.3662], ["H", "2i", 0.4344, 0.4529, 0.5945], ["O", "2i", 0.022, 0.5364, 0.7665], ["O", "2i", 0.1725, 0.7395, 0.5225], ["O", "2i", 0.2007, 0.6159, 0.9363], ["O", "2i", 0.2035, 0.0734, 0.5562], ["O", "2i", 0.2211, 0.2687, 0.0227]], "relaxed_in": "r²SCAN+rVV10", "starting_structure": "a measured one from the Crystallography Open Database"}, "ground_state": {"method": "r²SCAN+rVV10", "program": "our DFT code", "energy_above_hull_meV_per_atom": 205, "magnetic_order": "none"}, "notes_on_the_results": {"notes": ["What a shell has below the lowest energy that is counted, as in the 2s bands of N, O and F, is left out, so its count can be short. That limit may run through a band here, so the marks and centres of H 1s may depend on it."]}, "run_times": {"this_property": ["Our DFT code, r²SCAN+rVV10 single point with density of states (58 atoms, 60 k-points, 396-point k-mesh for the density of states): 2.7 min on 16 vCPUs (Intel Xeon)."]}}